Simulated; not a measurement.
{"material": "MgIn on Si(001)", "family": "metallic compounds on silicon and germanium", "design": {"semiconductor": "Si", "face": "(001)", "contact": "MgIn"}, "name": "MgIn on Si(001)", "semiconductor": "Si", "semiconductor_face": "(001)", "contact": "MgIn", "contact_structure": "relaxed from COD 1538230", "contact_space_group": "P4/mmm", "spin": "none, so any magnetic order is left out", "terminating_element": null, "segregated_element": null, "method": "Periodic cells of alternating semiconductor and contact, each with two interfaces and its own orientation of the contact, which takes the strain. The learned potential PET-MAD chose each cell's endings and arrangement. Our DFT code then relaxed all but the semiconductor's middle in r²SCAN (PAW, 480 eV). A barrier joins r²SCAN's Fermi level to the bulk's HSE06 band edges through the electrostatic potential in that middle, with spin–orbit coupling in the valence edge. It and the interface energy are means of the cell's two interfaces. The interface energy is against the bulk semiconductor and the strained contact, whose strain energy is the learned potential's, at the chemical potentials given, and against the pure element for any added atoms. A relaxation has settled once its forces are under 0.12 eV/Å and the next step promises under 0.03 eV, or once they are under 0.35 eV/Å and two steps have gained under 0.03 eV.", "check_against_measurements": {"summary": "This method failed its comparison with measurements on such contacts. Against published barriers of 12 compound contacts on Si and Ge, half of them sputtered nitrides and most with one reading, it was 0.30 eV off (root mean square). The difference between two contacts was 0.36 eV off, which is worse than the 0.26 eV of predicting none, and had the right sign in only 7 of 18 pairs that differ by 0.2 eV or more. Three of the nitrides, including the worst miss, had an amorphous layer at the interface, which the calculation lacks, but it fails without them too. SiGe and interface energies are unchecked. So these values are this method's, and aren't known to be a real contact's.", "properties": {}}, "notes": ["every interface is clean and at 0 K; the search lets the outer 3 to 4 Å of each crystal mix, which for a reactive metal can take up most or all of the contact, as that may be only 11 Å thick", "the search is short and can miss the lowest arrangement, and the barriers have no image lowering or band bending", "the k-mesh is shifted to leave out the zone's centre, so states at a band's very edge aren't sampled; a negative barrier means that the Fermi level lies in the band, and its size is rough", "VASP supplied the band edges' small steps from the k-mesh to the true extrema, and the spin–orbit shift"], "electron_barrier_eV": 0.36, "hole_barrier_eV": 0.76, "hse06_band_gap_eV": 1.12, "interface_energy_J_per_m2": 0.86, "values_are": "means over the cells", "cells_without_a_result": 0, "barrier_standard_error_eV": 0.07, "barrier_standard_error_is": "from the 0.14 eV by which such a contact's cells usually scatter", "chemical_potentials_against_the_elements_eV": {"Si": 0.0, "Mg": -0.14, "In": -0.14}, "cells": [{"contact_face": "(101)", "contact_strains_percent": [1.6, 0.0], "area_angstrom2": 88.8, "formula": "In30Mg32Si95", "electron_barrier_eV": 0.38, "hole_barrier_eV": 0.74, "interface_energy_J_per_m2": 0.87, "rough_electron_barriers_at_the_semiconductors_upper_and_lower_faces_from_the_field_in_its_middle_eV": [0.32, 0.44], "k_mesh": [6, 2, 1], "largest_force_eV_per_angstrom": 0.048, "relaxation_settled": true, "thickest_mixed_layer_angstrom": 0.4, "contact_atoms": 62, "contact_atoms_over_3.6_angstrom_from_the_semiconductors": 40, "structure_from_the_learned_potential": {"lattice_angstrom": [[3.846, 3.846, 0.0], [-11.539, 11.539, 0.0], [1.369, 1.889, 37.598]], "species": ["In", "In", "In", "Mg", "In", "Mg", "In", "Mg", "Mg", "Mg", "Mg", "Mg", "Mg", "In", "In", "In", "In", "Mg", "In", "Si", "Si", "Si", "Si", "Si", "Mg", "Mg", "Si", "Si", "Si", "Si", "Si", "Si", "Si", "Si", "Si", "Si", "Si", "Si", "Si", "Si", "Si", "Si", "Si", "Si", "Si", "Si", "Si", "Si", "Si", "Si", "Si", "Si", "Si", "Si", "Si", "Si", "Si", "Si", "Si", "Si", "Si", "Si", "Si", "Si", "Si", "Si", "Si", "Si", "Si", "Si", "Si", "Si", "Si", "Si", "Si", "Si", "Si", "Si", "Si", "Si", "Si", "Si", "Si", "Si", "Si", "Si", "Si", "Si", "Si", "Si", "Si", "Si", "Si", "Si", "Si", "Si", "Si", "Si", "Si", "Si", "Si", "Si", "Si", "Si", "Si", "Si", "Si", "Si", "Si", "Si", "Mg", "Si", "Si", "Si", "Si", "Si", "Si", "In", "Mg", "In", "Mg", "In", "In", "In", "Mg", "Mg", "Mg", "Mg", "Mg", "In", "In", "Mg", "Mg", "In", "Mg", "In", "In", "In", "In", "In", "In", "In", "Mg", "Mg", "Mg", "Mg", "Mg", "In", "In", "In", "In", "In", "Mg", "Mg", "Mg", "Mg", "Mg"], "cartesian_positions_angstrom": [[-1.756, 4.572, -15.075], [-3.943, 6.811, -15.027], [-6.262, 9.277, -14.955], [-7.874, 14.576, -14.976], [0.59, 2.218, -14.946], [1.352, 5.346, -14.989], [-8.615, 11.568, -14.937], [-0.971, 7.591, -14.946], [-5.438, 12.375, -14.836], [-3.14, 10.055, -14.922], [-4.52, 8.555, -12.643], [-0.225, 3.981, -12.591], [-6.95, 11.066, -12.484], [0.651, 6.935, -12.462], [2.97, 4.714, -12.376], [-10.136, 10.258, -12.322], [-5.222, 5.538, -12.469], [-9.407, 13.316, -12.214], [-7.659, 7.964, -12.054], [-3.989, 9.705, -10.257], [0.055, 2.542, -10.231], [0.097, 5.192, -10.195], [-7.648, 12.689, -10.162], [-7.707, 10.164, -10.08], [-3.85, 7.03, -10.198], [-3.887, 4.16, -9.85], [-2.039, 9.625, -8.923], [-9.582, 13.44, -8.935], [-1.849, 5.738, -8.942], [-1.83, 1.922, -8.91], [-5.799, 13.437, -8.846], [-5.807, 9.686, -8.788], [2.018, 3.834, -7.532], [-1.922, 7.685, -7.507], [-9.695, 11.543, -7.511], [-5.799, 7.691, -7.507], [-1.934, 3.844, -7.488], [-5.728, 11.567, -7.411], [-7.669, 7.696, -6.083], [-7.723, 11.548, -6.145], [-3.852, 3.854, -6.116], [-3.863, 7.68, -6.142], [-11.539, 11.54, -6.088], [0.041, 3.841, -6.165], [-7.693, 9.616, -4.76], [-7.693, 13.462, -4.76], [-3.846, 5.77, -4.76], [-3.846, 9.616, -4.76], [0.0, 1.923, -4.76], [0.0, 5.77, -4.76], [-5.77, 5.77, -3.4], [-5.77, 9.616, -3.4], [-1.923, 1.923, -3.4], [-1.923, 5.77, -3.4], [-9.616, 9.616, -3.4], [-9.616, 13.462, -3.4], [-5.77, 7.693, -2.04], [-5.77, 11.539, -2.04], [-1.923, 3.846, -2.04], [-1.923, 7.693, -2.04], [-9.616, 11.539, -2.04], [1.923, 3.846, -2.04], [-3.846, 3.846, -0.68], [-3.846, 7.693, -0.68], [-11.539, 11.539, -0.68], [0.0, 3.846, -0.68], [-7.693, 7.693, -0.68], [-7.693, 11.539, -0.68], [-3.846, 5.77, 0.68], [-3.846, 9.616, 0.68], [0.0, 1.923, 0.68], [0.0, 5.77, 0.68], [-7.693, 9.616, 0.68], [-7.693, 13.462, 0.68], [-1.923, 1.923, 2.04], [-1.923, 5.77, 2.04], [-9.616, 9.616, 2.04], [-9.616, 13.462, 2.04], [-5.77, 5.77, 2.04], [-5.77, 9.616, 2.04], [-1.923, 3.846, 3.4], [-1.923, 7.693, 3.4], [-9.616, 11.539, 3.4], [1.923, 3.846, 3.4], [-5.77, 7.693, 3.4], [-5.77, 11.539, 3.4], [-11.539, 11.539, 4.76], [0.0, 3.846, 4.76], [-7.693, 7.693, 4.76], [-7.693, 11.539, 4.76], [-3.846, 3.846, 4.76], [-3.846, 7.693, 4.76], [-0.005, 1.924, 6.06], [-0.005, 5.769, 6.156], [-7.688, 9.614, 6.093], [-7.678, 13.458, 6.157], [-3.85, 5.77, 6.093], [-3.863, 9.618, 6.183], [-1.869, 1.908, 7.449], [1.859, 1.907, 7.441], [-9.544, 9.62, 7.506], [-1.986, 5.739, 7.51], [-5.709, 5.778, 7.513], [-5.843, 9.636, 7.528], [1.933, 3.823, 8.779], [-9.617, 11.562, 8.856], [-1.922, 3.767, 8.898], [-5.797, 11.572, 8.92], [-5.775, 7.716, 8.932], [-1.908, 7.668, 8.94], [-3.841, 5.679, 9.893], [-7.716, 14.818, 10.096], [-7.752, 12.323, 10.141], [0.049, 4.242, 10.125], [-3.871, 10.996, 10.209], [-3.822, 8.409, 10.224], [0.024, 6.776, 10.229], [-0.206, 1.927, 11.973], [-1.872, 7.413, 12.209], [-9.318, 11.054, 12.31], [-6.225, 11.823, 12.324], [-7.068, 8.841, 12.363], [-2.499, 4.358, 12.423], [-4.885, 6.537, 12.558], [-8.673, 14.126, 12.474], [0.616, 5.113, 12.566], [-4.069, 9.594, 12.627], [-10.148, 12.771, 14.844], [-0.876, 3.535, 14.901], [-6.987, 13.566, 14.938], [-0.138, 6.761, 14.935], [-7.743, 10.548, 14.992], [-3.151, 5.968, 15.022], [-4.671, 11.361, 14.99], [-5.477, 8.23, 15.056], [2.232, 4.322, 14.962], [-2.377, 8.993, 15.068], [-3.759, 7.658, 17.552], [-6.061, 9.975, 17.576], [-8.379, 12.272, 17.491], [0.864, 2.987, 17.466], [-1.423, 5.283, 17.493], [-6.842, 6.903, 17.578], [-9.134, 9.201, 17.548], [-11.428, 11.471, 17.517], [-2.226, 2.226, 17.473], [-4.504, 4.561, 17.558], [-5.133, 6.286, 20.108], [-7.401, 8.64, 20.135], [-9.696, 10.9, 20.12], [-0.505, 1.642, 20.054], [-2.802, 3.934, 20.05], [-4.336, 9.389, 20.106], [-6.645, 11.71, 20.1], [-8.957, 13.973, 20.067], [0.285, 4.699, 20.045], [-2.068, 7.007, 20.02]]}, "structure_relaxed_in_r2scan": {"lattice_angstrom": [[3.846, 3.846, 0.0], [-11.539, 11.539, 0.0], [1.34, 1.912, 37.651]], "species": ["In", "In", "In", "Mg", "In", "Mg", "In", "Mg", "Mg", "Mg", "Mg", "Mg", "Mg", "In", "In", "In", "In", "Mg", "In", "Si", "Si", "Si", "Si", "Si", "Mg", "Mg", "Si", "Si", "Si", "Si", "Si", "Si", "Si", "Si", "Si", "Si", "Si", "Si", "Si", "Si", "Si", "Si", "Si", "Si", "Si", "Si", "Si", "Si", "Si", "Si", "Si", "Si", "Si", "Si", "Si", "Si", "Si", "Si", "Si", "Si", "Si", "Si", "Si", "Si", "Si", "Si", "Si", "Si", "Si", "Si", "Si", "Si", "Si", "Si", "Si", "Si", "Si", "Si", "Si", "Si", "Si", "Si", "Si", "Si", "Si", "Si", "Si", "Si", "Si", "Si", "Si", "Si", "Si", "Si", "Si", "Si", "Si", "Si", "Si", "Si", "Si", "Si", "Si", "Si", "Si", "Si", "Si", "Si", "Si", "Si", "Mg", "Si", "Si", "Si", "Si", "Si", "Si", "In", "Mg", "In", "Mg", "In", "In", "In", "Mg", "Mg", "Mg", "Mg", "Mg", "In", "In", "Mg", "Mg", "In", "Mg", "In", "In", "In", "In", "In", "In", "In", "Mg", "Mg", "Mg", "Mg", "Mg", "In", "In", "In", "In", "In", "Mg", "Mg", "Mg", "Mg", "Mg"], "cartesian_positions_angstrom": [[-1.752, 4.61, -15.064], [-3.932, 6.827, -15.069], [-6.23, 9.265, -14.955], [-7.836, 14.58, -14.992], [0.626, 2.225, -14.959], [1.367, 5.351, -15.004], [-8.577, 11.579, -14.963], [-0.976, 7.612, -14.957], [-5.413, 12.37, -14.836], [-3.12, 10.052, -14.953], [-4.461, 8.56, -12.635], [-0.245, 3.962, -12.579], [-6.94, 11.047, -12.476], [0.617, 6.895, -12.474], [2.972, 4.741, -12.362], [-10.144, 10.284, -12.337], [-5.161, 5.586, -12.507], [-9.404, 13.328, -12.223], [-7.652, 7.927, -12.078], [-3.979, 9.71, -10.233], [0.05, 2.565, -10.185], [0.092, 5.176, -10.169], [-7.661, 12.68, -10.156], [-7.716, 10.175, -10.066], [-3.869, 7.026, -10.192], [-3.884, 4.168, -9.864], [-2.041, 9.613, -8.904], [-9.586, 13.442, -8.912], [-1.864, 5.745, -8.929], [-1.842, 1.92, -8.887], [-5.81, 13.434, -8.85], [-5.811, 9.664, -8.788], [2.012, 3.832, -7.516], [-1.934, 7.682, -7.498], [-9.695, 11.535, -7.506], [-5.808, 7.679, -7.496], [-1.937, 3.852, -7.48], [-5.733, 11.557, -7.422], [-7.677, 7.697, -6.08], [-7.721, 11.546, -6.151], [-3.858, 3.855, -6.116], [-3.87, 7.679, -6.138], [-11.539, 11.539, -6.082], [0.035, 3.839, -6.163], [-7.693, 9.616, -4.76], [-7.693, 13.462, -4.76], [-3.846, 5.77, -4.76], [-3.846, 9.616, -4.76], [0.0, 1.923, -4.76], [0.0, 5.77, -4.76], [-5.77, 5.77, -3.4], [-5.77, 9.616, -3.4], [-1.923, 1.923, -3.4], [-1.923, 5.77, -3.4], [-9.616, 9.616, -3.4], [-9.616, 13.462, -3.4], [-5.77, 7.693, -2.04], [-5.77, 11.539, -2.04], [-1.923, 3.846, -2.04], [-1.923, 7.693, -2.04], [-9.616, 11.539, -2.04], [1.923, 3.846, -2.04], [-3.846, 3.846, -0.68], [-3.846, 7.693, -0.68], [-11.539, 11.539, -0.68], [0.0, 3.846, -0.68], [-7.693, 7.693, -0.68], [-7.693, 11.539, -0.68], [-3.846, 5.77, 0.68], [-3.846, 9.616, 0.68], [0.0, 1.923, 0.68], [0.0, 5.77, 0.68], [-7.693, 9.616, 0.68], [-7.693, 13.462, 0.68], [-1.923, 1.923, 2.04], [-1.923, 5.77, 2.04], [-9.616, 9.616, 2.04], [-9.616, 13.462, 2.04], [-5.77, 5.77, 2.04], [-5.77, 9.616, 2.04], [-1.923, 3.846, 3.4], [-1.923, 7.693, 3.4], [-9.616, 11.539, 3.4], [1.923, 3.846, 3.4], [-5.77, 7.693, 3.4], [-5.77, 11.539, 3.4], [-11.539, 11.539, 4.76], [0.0, 3.846, 4.76], [-7.693, 7.693, 4.76], [-7.693, 11.539, 4.76], [-3.846, 3.846, 4.76], [-3.846, 7.693, 4.76], [0.013, 1.924, 6.055], [0.014, 5.772, 6.15], [-7.681, 9.614, 6.089], [-7.672, 13.461, 6.16], [-3.835, 5.773, 6.092], [-3.854, 9.621, 6.169], [-1.848, 1.91, 7.439], [1.874, 1.91, 7.444], [-9.539, 9.628, 7.497], [-1.952, 5.752, 7.497], [-5.709, 5.792, 7.49], [-5.822, 9.638, 7.509], [1.953, 3.831, 8.776], [-9.599, 11.563, 8.856], [-1.897, 3.787, 8.872], [-5.782, 11.569, 8.885], [-5.744, 7.724, 8.918], [-1.879, 7.695, 8.909], [-3.825, 5.711, 9.971], [-7.696, 14.791, 10.082], [-7.723, 12.316, 10.121], [0.065, 4.296, 10.095], [-3.855, 10.997, 10.16], [-3.784, 8.469, 10.194], [0.053, 6.789, 10.165], [-0.226, 1.938, 12.054], [-1.893, 7.386, 12.212], [-9.359, 10.997, 12.315], [-6.302, 11.798, 12.37], [-7.134, 8.796, 12.373], [-2.49, 4.336, 12.406], [-4.952, 6.498, 12.622], [-8.705, 14.087, 12.445], [0.588, 5.126, 12.554], [-4.119, 9.562, 12.626], [-10.143, 12.741, 14.865], [-0.889, 3.518, 14.912], [-7.051, 13.534, 14.952], [-0.162, 6.774, 14.944], [-7.793, 10.516, 15.008], [-3.182, 5.941, 15.027], [-4.712, 11.333, 15.009], [-5.519, 8.21, 15.084], [2.216, 4.296, 14.934], [-2.441, 8.952, 15.084], [-3.773, 7.657, 17.542], [-6.082, 9.986, 17.614], [-8.362, 12.273, 17.5], [0.859, 3.004, 17.476], [-1.44, 5.28, 17.516], [-6.848, 6.891, 17.601], [-9.148, 9.21, 17.578], [-11.423, 11.471, 17.522], [-2.235, 2.219, 17.489], [-4.53, 4.57, 17.576], [-5.139, 6.3, 20.135], [-7.414, 8.637, 20.168], [-9.715, 10.896, 20.154], [-0.51, 1.643, 20.078], [-2.817, 3.956, 20.073], [-4.344, 9.376, 20.11], [-6.662, 11.709, 20.129], [-8.955, 13.964, 20.071], [0.274, 4.721, 20.078], [-2.084, 7.026, 20.036]]}}, {"contact_face": "(101)", "contact_strains_percent": [2.7, -3.9], "area_angstrom2": 103.6, "formula": "In35Mg35Si123", "electron_barrier_eV": 0.42, "hole_barrier_eV": 0.7, "interface_energy_J_per_m2": 0.85, "rough_electron_barriers_at_the_semiconductors_upper_and_lower_faces_from_the_field_in_its_middle_eV": [0.5, 0.35], "k_mesh": [4, 2, 1], "largest_force_eV_per_angstrom": 0.041, "relaxation_settled": true, "thickest_mixed_layer_angstrom": 0.5, "contact_atoms": 70, "contact_atoms_over_3.6_angstrom_from_the_semiconductors": 49, "structure_from_the_learned_potential": {"lattice_angstrom": [[3.846, 7.693, 0.0], [-11.539, 3.846, 0.0], [-7.717, -1.8, 39.891]], "species": ["Mg", "In", "In", "In", "In", "In", "Mg", "Mg", "Mg", "In", "Mg", "Mg", "Mg", "In", "Mg", "Mg", "In", "In", "In", "In", "In", "Mg", "Si", "Si", "Si", "Si", "Mg", "Mg", "Mg", "Si", "Si", "Si", "Si", "Si", "Si", "Si", "Si", "Si", "Si", "Si", "Si", "Si", "Si", "Si", "Si", "Si", "Si", "Si", "Si", "Si", "Si", "Si", "Si", "Si", "Si", "Si", "Si", "Si", "Si", "Si", "Si", "Si", "Si", "Si", "Si", "Si", "Si", "Si", "Si", "Si", "Si", "Si", "Si", "Si", "Si", "Si", "Si", "Si", "Si", "Si", "Si", "Si", "Si", "Si", "Si", "Si", "Si", "Si", "Si", "Si", "Si", "Si", "Si", "Si", "Si", "Si", "Si", "Si", "Si", "Si", "Si", "Si", "Si", "Si", "Si", "Si", "Si", "Si", "Si", "Si", "Si", "Si", "Si", "Si", "Si", "Si", "Si", "Si", "Si", "Si", "Si", "Si", "Si", "Si", "Si", "Si", "Si", "Si", "Si", "Si", "Si", "Si", "Si", "Si", "Si", "Si", "Si", "Si", "Si", "Si", "Si", "Si", "Si", "Si", "Si", "Si", "Si", "Si", "In", "In", "In", "In", "In", "Mg", "Mg", "Mg", "Mg", "Mg", "Mg", "Mg", "Mg", "Mg", "In", "In", "In", "In", "In", "Mg", "In", "In", "In", "In", "In", "In", "In", "Mg", "Mg", "Mg", "Mg", "Mg", "Mg", "In", "In", "In", "In", "In", "In", "Mg", "Mg", "Mg", "Mg", "Mg", "Mg"], "cartesian_positions_angstrom": [[0.539, 8.198, -16.373], [3.448, 7.113, -16.334], [-7.393, 7.815, -16.184], [-6.779, 4.649, -16.166], [-1.679, 5.853, -16.078], [-1.028, 2.71, -16.06], [-4.499, 6.971, -15.979], [-9.67, 5.651, -15.943], [-5.185, 10.197, -16.002], [-2.239, 9.326, -15.948], [1.26, 5.035, -15.876], [-3.887, 3.78, -15.786], [2.315, 8.092, -13.928], [-0.775, 7.515, -13.766], [-7.188, 9.362, -13.657], [-6.573, 5.964, -13.552], [-9.701, 7.379, -13.394], [-3.971, 8.965, -13.468], [-9.462, 4.231, -13.294], [-2.131, 3.196, -13.149], [-3.525, 5.778, -13.214], [-5.11, 2.875, -12.768], [-7.375, 3.898, -11.658], [3.678, 7.675, -11.655], [-0.08, 3.82, -11.612], [-7.656, 7.626, -11.585], [0.958, 8.103, -11.342], [-5.073, 7.412, -11.169], [-2.06, 7.589, -11.068], [-3.791, 9.657, -10.285], [-0.036, 5.778, -10.28], [-7.705, 9.606, -10.266], [0.006, 1.913, -10.247], [-3.889, 2.655, -10.188], [-3.807, 5.169, -10.19], [-7.657, 5.721, -10.182], [-5.748, 9.636, -8.901], [-1.941, 1.989, -8.878], [1.894, 5.755, -8.889], [-9.617, 5.742, -8.861], [-5.755, 2.014, -8.835], [-1.913, 5.7, -8.828], [-5.721, 5.721, -8.813], [-1.916, 7.704, -7.535], [1.885, 7.706, -7.539], [-5.729, 7.705, -7.519], [-9.6, 7.682, -7.508], [-9.632, 3.839, -7.489], [-1.883, 3.832, -7.417], [-5.805, 3.854, -7.395], [-0.031, 0.002, -6.147], [0.047, 3.843, -6.101], [-7.737, 3.848, -6.092], [-7.67, 7.692, -6.146], [-0.008, 7.69, -6.14], [-3.84, 3.844, -6.104], [-3.828, 7.703, -6.138], [0.0, 1.923, -4.76], [0.0, 5.77, -4.76], [-7.693, 5.77, -4.76], [-7.693, 9.616, -4.76], [-3.846, 1.923, -4.76], [-3.846, 5.77, -4.76], [-3.846, 9.616, -4.76], [-5.77, 9.616, -3.4], [-9.616, 5.77, -3.4], [-5.77, 1.923, -3.4], [-5.77, 5.77, -3.4], [1.923, 5.77, -3.4], [-1.923, 1.923, -3.4], [-1.923, 5.77, -3.4], [-9.616, 3.846, -2.04], [-9.616, 7.693, -2.04], [-5.77, 3.846, -2.04], [-5.77, 7.693, -2.04], [1.923, 7.693, -2.04], [-1.923, 3.846, -2.04], [-1.923, 7.693, -2.04], [-3.846, 7.693, -0.68], [-7.693, 3.846, -0.68], [0.0, 7.693, -0.68], [-3.846, 3.846, -0.68], [-7.693, 7.693, -0.68], [0.0, 0.0, -0.68], [0.0, 3.846, -0.68], [-3.846, 9.616, 0.68], [-7.693, 5.77, 0.68], [-3.846, 1.923, 0.68], [-3.846, 5.77, 0.68], [-7.693, 9.616, 0.68], [0.0, 1.923, 0.68], [0.0, 5.77, 0.68], [-1.923, 5.77, 2.04], [-5.77, 1.923, 2.04], [1.923, 5.77, 2.04], [-1.923, 1.923, 2.04], [-5.77, 5.77, 2.04], [-5.77, 9.616, 2.04], [-9.616, 5.77, 2.04], [-1.923, 7.693, 3.4], [-5.77, 3.846, 3.4], [1.923, 7.693, 3.4], [-1.923, 3.846, 3.4], [-5.77, 7.693, 3.4], [-9.616, 3.846, 3.4], [-9.616, 7.693, 3.4], [0.0, 3.846, 4.76], [0.0, 7.693, 4.76], [-7.693, 7.693, 4.76], [0.0, 0.0, 4.76], [-3.846, 3.846, 4.76], [-3.846, 7.693, 4.76], [-7.693, 3.846, 4.76], [-0.019, 5.782, 6.125], [-3.865, 1.934, 6.139], [-7.686, 9.614, 6.096], [-0.011, 1.926, 6.099], [-3.842, 5.769, 6.156], [-3.834, 9.601, 6.137], [-7.68, 5.758, 6.12], [1.931, 5.822, 7.43], [-9.626, 5.718, 7.433], [-1.92, 2.001, 7.464], [-5.78, 9.533, 7.46], [-5.781, 5.725, 7.527], [-1.913, 5.805, 7.546], [-1.929, 9.598, 7.553], [-9.603, 7.697, 8.693], [1.938, 7.775, 8.779], [-9.645, 3.759, 8.778], [-5.803, 7.645, 8.894], [-1.887, 3.883, 8.908], [-5.807, 3.817, 8.939], [-1.92, 7.698, 8.982], [-0.008, 0.013, 10.153], [0.135, 3.878, 10.172], [-7.799, 7.66, 10.177], [-7.816, 3.782, 10.241], [0.117, 7.75, 10.254], [-3.829, 3.839, 10.261], [-3.915, 7.664, 10.314], [0.615, 1.927, 11.409], [-8.274, 9.62, 11.401], [-8.323, 5.74, 11.475], [0.7, 5.79, 11.488], [-3.93, 5.712, 11.668], [-3.6, 1.968, 11.664], [-4.116, 9.591, 11.688], [-1.712, 5.466, 13.2], [-5.787, 2.136, 13.223], [-6.187, 5.192, 13.274], [-1.377, 2.418, 13.302], [-6.271, 10.011, 13.379], [0.342, 7.726, 13.506], [-4.172, 7.547, 13.615], [-9.71, 5.551, 13.776], [2.22, 5.143, 13.769], [-1.733, 7.704, 15.722], [-6.735, 6.539, 15.869], [-0.94, 4.412, 15.864], [-6.13, 3.338, 15.897], [-0.405, 1.242, 15.993], [-3.283, 2.225, 15.984], [-3.823, 5.428, 15.974], [-8.989, 4.132, 16.147], [-9.615, 7.343, 16.126], [1.265, 6.757, 16.102], [-7.412, 9.658, 16.153], [-4.507, 8.795, 16.172], [-5.688, 5.025, 18.511], [-6.328, 8.221, 18.605], [0.056, 3.07, 18.596], [-10.798, 3.777, 18.672], [-0.593, 6.285, 18.489], [-5.072, 1.765, 18.518], [-8.543, 6.014, 18.669], [2.301, 5.371, 18.674], [-2.799, 4.051, 18.593], [-2.168, 0.86, 18.647], [-3.418, 7.253, 18.606], [-7.898, 2.784, 18.706], [-7.558, 4.507, 21.22], [-8.234, 7.869, 21.187], [-1.758, 2.67, 21.24], [2.717, 7.18, 21.284], [-2.428, 5.858, 21.216], [-3.065, 9.045, 21.3], [-10.392, 5.596, 21.301], [0.423, 4.908, 21.185], [-4.7, 3.542, 21.11], [-0.208, 8.072, 21.164], [-5.323, 6.824, 21.09], [-5.978, 9.992, 21.244]]}, "structure_relaxed_in_r2scan": {"lattice_angstrom": [[3.846, 7.693, 0.0], [-11.539, 3.846, 0.0], [-7.748, -1.826, 39.86]], "species": ["Mg", "In", "In", "In", "In", "In", "Mg", "Mg", "Mg", "In", "Mg", "Mg", "Mg", "In", "Mg", "Mg", "In", "In", "In", "In", "In", "Mg", "Si", "Si", "Si", "Si", "Mg", "Mg", "Mg", "Si", "Si", "Si", "Si", "Si", "Si", "Si", "Si", "Si", "Si", "Si", "Si", "Si", "Si", "Si", "Si", "Si", "Si", "Si", "Si", "Si", "Si", "Si", "Si", "Si", "Si", "Si", "Si", "Si", "Si", "Si", "Si", "Si", "Si", "Si", "Si", "Si", "Si", "Si", "Si", "Si", "Si", "Si", "Si", "Si", "Si", "Si", "Si", "Si", "Si", "Si", "Si", "Si", "Si", "Si", "Si", "Si", "Si", "Si", "Si", "Si", "Si", "Si", "Si", "Si", "Si", "Si", "Si", "Si", "Si", "Si", "Si", "Si", "Si", "Si", "Si", "Si", "Si", "Si", "Si", "Si", "Si", "Si", "Si", "Si", "Si", "Si", "Si", "Si", "Si", "Si", "Si", "Si", "Si", "Si", "Si", "Si", "Si", "Si", "Si", "Si", "Si", "Si", "Si", "Si", "Si", "Si", "Si", "Si", "Si", "Si", "Si", "Si", "Si", "Si", "Si", "Si", "Si", "Si", "In", "In", "In", "In", "In", "Mg", "Mg", "Mg", "Mg", "Mg", "Mg", "Mg", "Mg", "Mg", "In", "In", "In", "In", "In", "Mg", "In", "In", "In", "In", "In", "In", "In", "Mg", "Mg", "Mg", "Mg", "Mg", "Mg", "In", "In", "In", "In", "In", "In", "Mg", "Mg", "Mg", "Mg", "Mg", "Mg"], "cartesian_positions_angstrom": [[0.542, 8.235, -16.361], [3.424, 7.114, -16.317], [-7.366, 7.837, -16.179], [-6.773, 4.631, -16.205], [-1.685, 5.886, -16.07], [-1.055, 2.708, -16.08], [-4.506, 6.982, -16.025], [-9.629, 5.671, -15.938], [-5.182, 10.214, -16.014], [-2.242, 9.322, -16.01], [1.259, 5.04, -15.834], [-3.892, 3.79, -15.785], [2.32, 8.1, -13.907], [-0.793, 7.58, -13.783], [-7.153, 9.347, -13.647], [-6.605, 5.964, -13.588], [-9.729, 7.354, -13.381], [-3.951, 8.983, -13.511], [-9.482, 4.258, -13.304], [-2.151, 3.206, -13.144], [-3.519, 5.808, -13.304], [-5.098, 2.888, -12.765], [-7.399, 3.857, -11.662], [3.694, 7.677, -11.633], [-0.108, 3.831, -11.611], [-7.699, 7.615, -11.576], [0.959, 8.119, -11.35], [-5.096, 7.39, -11.212], [-2.082, 7.52, -11.12], [-3.793, 9.636, -10.264], [-0.032, 5.782, -10.265], [-7.703, 9.6, -10.26], [-0.0, 1.921, -10.244], [-3.877, 2.682, -10.166], [-3.808, 5.159, -10.142], [-7.655, 5.701, -10.189], [-5.752, 9.625, -8.893], [-1.937, 1.992, -8.87], [1.9, 5.751, -8.885], [-9.617, 5.742, -8.867], [-5.751, 2.0, -8.832], [-1.899, 5.7, -8.804], [-5.738, 5.712, -8.804], [-1.909, 7.703, -7.518], [1.888, 7.704, -7.538], [-5.733, 7.698, -7.515], [-9.599, 7.678, -7.507], [-9.635, 3.837, -7.492], [-1.88, 3.83, -7.406], [-5.812, 3.844, -7.394], [-0.029, 0.003, -6.146], [0.049, 3.841, -6.096], [-7.742, 3.846, -6.09], [-7.672, 7.691, -6.144], [-0.001, 7.689, -6.135], [-3.843, 3.844, -6.103], [-3.829, 7.703, -6.137], [0.0, 1.923, -4.76], [0.0, 5.77, -4.76], [-7.693, 5.77, -4.76], [-7.693, 9.616, -4.76], [-3.846, 1.923, -4.76], [-3.846, 5.77, -4.76], [-3.846, 9.616, -4.76], [-5.77, 9.616, -3.4], [-9.616, 5.77, -3.4], [-5.77, 1.923, -3.4], [-5.77, 5.77, -3.4], [1.923, 5.77, -3.4], [-1.923, 1.923, -3.4], [-1.923, 5.77, -3.4], [-9.616, 3.846, -2.04], [-9.616, 7.693, -2.04], [-5.77, 3.846, -2.04], [-5.77, 7.693, -2.04], [1.923, 7.693, -2.04], [-1.923, 3.846, -2.04], [-1.923, 7.693, -2.04], [-3.846, 7.693, -0.68], [-7.693, 3.846, -0.68], [0.0, 7.693, -0.68], [-3.846, 3.846, -0.68], [-7.693, 7.693, -0.68], [0.0, 0.0, -0.68], [0.0, 3.846, -0.68], [-3.846, 9.616, 0.68], [-7.693, 5.77, 0.68], [-3.846, 1.923, 0.68], [-3.846, 5.77, 0.68], [-7.693, 9.616, 0.68], [0.0, 1.923, 0.68], [0.0, 5.77, 0.68], [-1.923, 5.77, 2.04], [-5.77, 1.923, 2.04], [1.923, 5.77, 2.04], [-1.923, 1.923, 2.04], [-5.77, 5.77, 2.04], [-5.77, 9.616, 2.04], [-9.616, 5.77, 2.04], [-1.923, 7.693, 3.4], [-5.77, 3.846, 3.4], [1.923, 7.693, 3.4], [-1.923, 3.846, 3.4], [-5.77, 7.693, 3.4], [-9.616, 3.846, 3.4], [-9.616, 7.693, 3.4], [0.0, 3.846, 4.76], [0.0, 7.693, 4.76], [-7.693, 7.693, 4.76], [0.0, 0.0, 4.76], [-3.846, 3.846, 4.76], [-3.846, 7.693, 4.76], [-7.693, 3.846, 4.76], [-0.016, 5.784, 6.126], [-3.864, 1.935, 6.14], [-7.686, 9.614, 6.092], [-0.005, 1.926, 6.096], [-3.846, 5.768, 6.158], [-3.832, 9.599, 6.137], [-7.68, 5.756, 6.12], [1.937, 5.824, 7.43], [-9.626, 5.717, 7.435], [-1.913, 2.004, 7.462], [-5.781, 9.532, 7.457], [-5.784, 5.728, 7.531], [-1.915, 5.808, 7.544], [-1.928, 9.595, 7.554], [-9.603, 7.698, 8.681], [1.946, 7.78, 8.774], [-9.64, 3.756, 8.772], [-5.799, 7.647, 8.894], [-1.887, 3.887, 8.906], [-5.805, 3.815, 8.938], [-1.914, 7.698, 8.984], [0.002, 0.019, 10.148], [0.142, 3.892, 10.164], [-7.806, 7.659, 10.162], [-7.817, 3.79, 10.238], [0.13, 7.753, 10.247], [-3.83, 3.836, 10.261], [-3.914, 7.673, 10.311], [0.628, 1.938, 11.384], [-8.274, 9.623, 11.372], [-8.336, 5.75, 11.464], [0.738, 5.792, 11.47], [-3.948, 5.713, 11.651], [-3.576, 1.97, 11.658], [-4.104, 9.607, 11.682], [-1.761, 5.45, 13.223], [-5.77, 2.135, 13.228], [-6.18, 5.176, 13.279], [-1.35, 2.449, 13.295], [-6.27, 9.937, 13.386], [0.278, 7.703, 13.481], [-4.102, 7.551, 13.608], [-9.716, 5.515, 13.771], [2.222, 5.196, 13.781], [-1.712, 7.731, 15.761], [-6.72, 6.538, 15.871], [-0.919, 4.422, 15.854], [-6.122, 3.324, 15.886], [-0.411, 1.248, 15.972], [-3.254, 2.261, 16.023], [-3.783, 5.425, 16.023], [-8.951, 4.169, 16.171], [-9.581, 7.34, 16.124], [1.267, 6.808, 16.078], [-7.416, 9.686, 16.137], [-4.504, 8.806, 16.169], [-5.646, 5.016, 18.498], [-6.324, 8.228, 18.55], [0.084, 3.061, 18.545], [-10.779, 3.763, 18.614], [-0.594, 6.31, 18.444], [-5.084, 1.793, 18.504], [-8.507, 6.014, 18.666], [2.3, 5.384, 18.632], [-2.772, 4.046, 18.625], [-2.159, 0.866, 18.629], [-3.413, 7.27, 18.628], [-7.892, 2.787, 18.728], [-7.556, 4.496, 21.246], [-8.256, 7.883, 21.16], [-1.765, 2.676, 21.231], [2.675, 7.172, 21.241], [-2.449, 5.859, 21.24], [-3.087, 9.01, 21.295], [-10.408, 5.585, 21.251], [0.389, 4.892, 21.118], [-4.709, 3.513, 21.101], [-0.226, 8.077, 21.143], [-5.342, 6.817, 21.062], [-6.003, 9.988, 21.227]]}}, {"contact_face": "(111)", "contact_strains_percent": [6.2, -6.9], "area_angstrom2": 44.4, "formula": "In11Mg14Si54", "electron_barrier_eV": 0.31, "hole_barrier_eV": 0.81, "interface_energy_J_per_m2": 0.8, "k_mesh": [6, 4, 1], "largest_force_eV_per_angstrom": 0.053, "relaxation_settled": true, "thickest_mixed_layer_angstrom": 0.0, "contact_atoms": 25, "contact_atoms_over_3.6_angstrom_from_the_semiconductors": 14, "structure_from_the_learned_potential": {"lattice_angstrom": [[3.846, 3.846, 0.0], [-7.693, 3.846, 0.0], [-2.601, 0.116, 37.055]], "species": ["In", "In", "Mg", "Mg", "In", "In", "Mg", "Mg", "Si", "Si", "Si", "Si", "Si", "Si", "Si", "Si", "Si", "Si", "Si", "Si", "Si", "Si", "Si", "Si", "Si", "Si", "Si", "Si", "Si", "Si", "Si", "Si", "Si", "Si", "Si", "Si", "Si", "Si", "Si", "Si", "Si", "Si", "Si", "Si", "Si", "Si", "Si", "Si", "Si", "Si", "Si", "Si", "Si", "Si", "Si", "Si", "Si", "Si", "Si", "Si", "Si", "Si", "Mg", "Mg", "In", "Mg", "Mg", "In", "In", "Mg", "Mg", "In", "In", "Mg", "Mg", "In", "In", "Mg", "Mg"], "cartesian_positions_angstrom": [[-4.043, 6.48, -15.698], [-2.025, 2.745, -15.65], [0.731, 3.938, -14.632], [-4.665, 3.855, -14.396], [0.015, 1.059, -13.865], [-1.978, 5.161, -13.546], [2.435, 2.556, -12.619], [-2.356, 2.343, -12.573], [-0.013, 3.801, -11.79], [-4.532, 3.84, -11.57], [-6.966, 3.846, -11.43], [-0.063, 5.698, -10.267], [0.083, 1.96, -10.232], [-3.866, 5.726, -10.197], [-1.921, 1.924, -8.927], [-1.935, 5.71, -8.838], [1.939, 1.998, -8.795], [-5.769, 3.845, -7.512], [-1.924, 3.806, -7.483], [1.929, 3.903, -7.463], [-3.851, 3.836, -6.129], [3.858, 3.857, -6.122], [-0.002, 3.847, -6.118], [-3.846, 5.77, -4.76], [0.0, 1.923, -4.76], [0.0, 5.77, -4.76], [-1.923, 1.923, -3.4], [-1.923, 5.77, -3.4], [1.923, 1.923, -3.4], [-1.923, 3.846, -2.04], [-5.77, 3.846, -2.04], [1.923, 3.846, -2.04], [3.846, 3.846, -0.68], [0.0, 3.846, -0.68], [-3.846, 3.846, -0.68], [0.0, 1.923, 0.68], [0.0, 5.77, 0.68], [-3.846, 5.77, 0.68], [-1.923, 5.77, 2.04], [1.923, 1.923, 2.04], [-1.923, 1.923, 2.04], [-5.77, 3.846, 3.4], [1.923, 3.846, 3.4], [-1.923, 3.846, 3.4], [0.0, 3.846, 4.76], [-3.846, 3.846, 4.76], [0.0, 0.0, 4.76], [-0.008, 5.761, 6.127], [-3.842, 5.78, 6.128], [0.001, 1.921, 6.115], [-1.921, 1.862, 7.468], [1.922, 1.964, 7.478], [-1.926, 5.779, 7.511], [-1.936, 3.776, 8.784], [-5.788, 3.916, 8.837], [1.928, 3.837, 8.93], [-3.839, 3.858, 10.159], [-0.078, 3.803, 10.232], [-7.647, 3.892, 10.296], [-3.239, 5.771, 11.522], [-0.622, 5.767, 11.508], [-0.103, 1.938, 11.757], [-2.345, 3.375, 12.524], [1.334, 4.293, 12.889], [-5.269, 5.076, 13.234], [-1.723, 6.06, 14.061], [-0.231, 2.173, 14.482], [2.777, 3.38, 15.383], [-2.87, 3.439, 15.378], [0.014, 4.632, 16.33], [-5.777, 4.518, 16.286], [-0.969, 1.938, 17.404], [-2.858, 5.763, 17.293], [-3.773, 3.141, 18.397], [1.971, 3.079, 18.328], [-0.857, 4.326, 19.419], [-6.618, 4.281, 19.363], [-3.736, 5.554, 20.399], [-1.715, 1.58, 20.368]]}, "structure_relaxed_in_r2scan": {"lattice_angstrom": [[3.846, 3.846, 0.0], [-7.693, 3.846, 0.0], [-2.597, -0.014, 37.026]], "species": ["In", "In", "Mg", "Mg", "In", "In", "Mg", "Mg", "Si", "Si", "Si", "Si", "Si", "Si", "Si", "Si", "Si", "Si", "Si", "Si", "Si", "Si", "Si", "Si", "Si", "Si", "Si", "Si", "Si", "Si", "Si", "Si", "Si", "Si", "Si", "Si", "Si", "Si", "Si", "Si", "Si", "Si", "Si", "Si", "Si", "Si", "Si", "Si", "Si", "Si", "Si", "Si", "Si", "Si", "Si", "Si", "Si", "Si", "Si", "Si", "Si", "Si", "Mg", "Mg", "In", "Mg", "Mg", "In", "In", "Mg", "Mg", "In", "In", "Mg", "Mg", "In", "In", "Mg", "Mg"], "cartesian_positions_angstrom": [[-4.083, 6.528, -15.695], [-2.017, 2.804, -15.686], [0.739, 3.966, -14.658], [-4.631, 3.877, -14.385], [0.001, 1.066, -13.862], [-1.98, 5.203, -13.631], [2.442, 2.558, -12.622], [-2.38, 2.39, -12.605], [-0.021, 3.777, -11.792], [-4.551, 3.826, -11.533], [-6.971, 3.826, -11.401], [-0.065, 5.675, -10.262], [0.079, 1.946, -10.222], [-3.866, 5.709, -10.172], [-1.923, 1.908, -8.918], [-1.931, 5.7, -8.826], [1.932, 1.982, -8.781], [-5.769, 3.836, -7.507], [-1.925, 3.793, -7.48], [1.931, 3.892, -7.457], [-3.854, 3.835, -6.126], [3.86, 3.853, -6.119], [-0.002, 3.845, -6.118], [-3.846, 5.77, -4.76], [0.0, 1.923, -4.76], [0.0, 5.77, -4.76], [-1.923, 1.923, -3.4], [-1.923, 5.77, -3.4], [1.923, 1.923, -3.4], [-1.923, 3.846, -2.04], [-5.77, 3.846, -2.04], [1.923, 3.846, -2.04], [3.846, 3.846, -0.68], [0.0, 3.846, -0.68], [-3.846, 3.846, -0.68], [0.0, 1.923, 0.68], [0.0, 5.77, 0.68], [-3.846, 5.77, 0.68], [-1.923, 5.77, 2.04], [1.923, 1.923, 2.04], [-1.923, 1.923, 2.04], [-5.77, 3.846, 3.4], [1.923, 3.846, 3.4], [-1.923, 3.846, 3.4], [0.0, 3.846, 4.76], [-3.846, 3.846, 4.76], [0.0, 0.0, 4.76], [-0.01, 5.764, 6.125], [-3.839, 5.779, 6.128], [0.004, 1.922, 6.116], [-1.919, 1.87, 7.464], [1.925, 1.974, 7.481], [-1.925, 5.785, 7.51], [-1.928, 3.787, 8.773], [-5.789, 3.922, 8.832], [1.93, 3.849, 8.931], [-3.832, 3.876, 10.142], [-0.081, 3.816, 10.226], [-7.642, 3.909, 10.296], [-3.222, 5.78, 11.497], [-0.661, 5.791, 11.477], [-0.087, 1.966, 11.755], [-2.355, 3.401, 12.543], [1.258, 4.319, 12.948], [-5.248, 5.09, 13.258], [-1.667, 6.053, 14.089], [-0.233, 2.174, 14.49], [2.714, 3.395, 15.418], [-2.881, 3.428, 15.386], [0.002, 4.62, 16.347], [-5.79, 4.513, 16.276], [-0.995, 1.938, 17.392], [-2.845, 5.75, 17.244], [-3.763, 3.129, 18.365], [1.95, 3.058, 18.315], [-0.861, 4.301, 19.366], [-6.59, 4.241, 19.338], [-3.741, 5.515, 20.358], [-1.709, 1.517, 20.362]]}}, {"contact_face": "(101)", "contact_strains_percent": [3.5, -1.9], "area_angstrom2": 88.8, "formula": "In30Mg33Si96", "electron_barrier_eV": 0.33, "hole_barrier_eV": 0.79, "interface_energy_J_per_m2": 0.91, "k_mesh": [4, 4, 1], "largest_force_eV_per_angstrom": 0.052, "relaxation_settled": true, "thickest_mixed_layer_angstrom": 0.3, "contact_atoms": 63, "contact_atoms_over_3.6_angstrom_from_the_semiconductors": 42, "structure_from_the_learned_potential": {"lattice_angstrom": [[3.846, 7.693, 0.0], [-7.693, 7.693, 0.0], [-1.549, 0.648, 37.925]], "species": ["In", "In", "In", "Mg", "Mg", "Mg", "Mg", "Mg", "In", "In", "In", "Mg", "Mg", "In", "In", "Mg", "Mg", "In", "In", "Mg", "Si", "Si", "Si", "Si", "Si", "Si", "Mg", "Mg", "Si", "Si", "Si", "Si", "Si", "Si", "Si", "Si", "Si", "Si", "Si", "Si", "Si", "Si", "Si", "Si", "Si", "Si", "Si", "Si", "Si", "Si", "Si", "Si", "Si", "Si", "Si", "Si", "Si", "Si", "Si", "Si", "Si", "Si", "Si", "Si", "Si", "Si", "Si", "Si", "Si", "Si", "Si", "Si", "Si", "Si", "Si", "Si", "Si", "Si", "Si", "Si", "Si", "Si", "Si", "Si", "Si", "Si", "Si", "Si", "Si", "Si", "Si", "Si", "Si", "Si", "Si", "Si", "Si", "Si", "Si", "Si", "Si", "Si", "Si", "Si", "Si", "Si", "Si", "Si", "Si", "Si", "Si", "Si", "Mg", "Si", "Si", "Si", "Si", "Si", "Si", "In", "Mg", "Mg", "Mg", "In", "Mg", "In", "In", "In", "Mg", "In", "In", "In", "Mg", "Mg", "Mg", "In", "Mg", "In", "Mg", "In", "In", "In", "In", "In", "Mg", "Mg", "Mg", "Mg", "Mg", "In", "In", "In", "In", "In", "Mg", "Mg", "Mg", "Mg", "Mg"], "cartesian_positions_angstrom": [[-0.903, 3.479, -15.293], [-1.78, 6.528, -15.308], [-0.182, 0.353, -15.297], [1.308, 5.792, -15.344], [0.55, 8.874, -15.342], [-5.588, 10.345, -15.278], [-4.831, 7.294, -15.241], [-4.086, 4.252, -15.213], [-3.343, 12.646, -15.22], [-2.576, 9.635, -15.208], [1.034, 10.595, -12.811], [-0.617, 5.32, -12.73], [0.235, 2.031, -12.743], [-5.318, 12.17, -12.786], [-3.642, 6.072, -12.636], [-1.357, 8.336, -12.806], [-2.861, 14.314, -12.696], [-4.41, 9.058, -12.576], [1.691, 7.556, -12.855], [-2.04, 11.377, -12.543], [-3.771, 12.725, -10.333], [-0.036, 10.422, -10.241], [-3.833, 10.254, -10.202], [-0.047, 5.012, -10.158], [0.036, 2.613, -10.144], [-3.856, 5.164, -10.128], [3.329, 7.721, -10.389], [0.154, 7.673, -10.275], [1.944, 5.634, -8.952], [-1.95, 2.063, -8.896], [-1.924, 9.722, -8.91], [-1.943, 13.362, -8.882], [-5.748, 9.752, -8.856], [-1.928, 5.646, -8.839], [1.919, 7.688, -7.605], [-5.774, 7.703, -7.612], [-1.912, 7.698, -7.605], [-1.924, 11.536, -7.403], [-5.74, 11.56, -7.38], [-1.935, 3.843, -7.35], [3.854, 7.696, -6.184], [0.014, 3.848, -6.073], [-0.004, 7.69, -6.179], [-0.016, 11.536, -6.061], [-3.848, 7.694, -6.188], [-3.83, 11.542, -6.062], [0.0, 1.923, -4.76], [0.0, 5.77, -4.76], [0.0, 9.616, -4.76], [-3.846, 5.77, -4.76], [-3.846, 9.616, -4.76], [-3.846, 13.462, -4.76], [-1.923, 13.462, -3.4], [-5.77, 9.616, -3.4], [1.923, 5.77, -3.4], [1.923, 9.616, -3.4], [-1.923, 5.77, -3.4], [-1.923, 9.616, -3.4], [-5.77, 7.693, -2.04], [-5.77, 11.539, -2.04], [1.923, 7.693, -2.04], [-1.923, 3.846, -2.04], [-1.923, 7.693, -2.04], [-1.923, 11.539, -2.04], [0.0, 11.539, -0.68], [-3.846, 7.693, -0.68], [-3.846, 11.539, -0.68], [3.846, 7.693, -0.68], [0.0, 3.846, -0.68], [0.0, 7.693, -0.68], [-3.846, 5.77, 0.68], [-3.846, 9.616, 0.68], [-3.846, 13.462, 0.68], [0.0, 1.923, 0.68], [0.0, 5.77, 0.68], [0.0, 9.616, 0.68], [1.923, 9.616, 2.04], [-1.923, 5.77, 2.04], [-1.923, 9.616, 2.04], [-1.923, 13.462, 2.04], [-5.77, 9.616, 2.04], [1.923, 5.77, 2.04], [-1.923, 3.846, 3.4], [-1.923, 7.693, 3.4], [-1.923, 11.539, 3.4], [-5.77, 7.693, 3.4], [-5.77, 11.539, 3.4], [1.923, 7.693, 3.4], [3.846, 7.693, 4.76], [0.0, 3.846, 4.76], [0.0, 7.693, 4.76], [0.0, 11.539, 4.76], [-3.846, 7.693, 4.76], [-3.846, 11.539, 4.76], [0.04, 1.924, 6.118], [-0.038, 5.766, 6.107], [-0.01, 9.62, 6.137], [-3.796, 5.769, 6.125], [-3.876, 9.619, 6.115], [-3.872, 13.458, 6.136], [-1.891, 13.445, 7.423], [-1.881, 1.923, 7.436], [1.849, 5.792, 7.47], [-1.985, 9.641, 7.488], [-1.894, 5.777, 7.557], [-5.751, 9.625, 7.555], [-5.717, 7.604, 8.852], [1.902, 7.724, 8.835], [-1.914, 3.78, 8.858], [-1.923, 11.597, 8.898], [1.882, 3.933, 8.916], [-1.914, 7.739, 8.909], [-3.827, 9.867, 9.969], [-3.848, 14.874, 10.098], [0.004, 10.938, 10.148], [0.034, 8.453, 10.153], [-3.868, 12.459, 10.207], [-0.036, 3.596, 10.265], [-3.831, 7.313, 10.276], [0.415, 1.587, 12.062], [-3.416, 5.361, 12.087], [1.98, 7.067, 12.224], [-5.017, 11.576, 12.488], [-1.942, 10.745, 12.532], [1.197, 10.077, 12.454], [-0.252, 4.933, 12.513], [-2.543, 13.843, 12.565], [-1.066, 7.764, 12.581], [-4.245, 8.51, 12.621], [-2.178, 4.189, 14.878], [2.499, 8.784, 14.864], [-4.445, 13.425, 14.949], [0.845, 3.398, 14.955], [-6.067, 8.016, 15.06], [-1.351, 12.584, 15.053], [-3.004, 7.201, 15.031], [-0.61, 9.541, 15.068], [-3.78, 10.335, 15.071], [0.228, 6.524, 15.05], [-0.262, 11.318, 17.594], [-4.885, 6.704, 17.6], [-5.666, 9.789, 17.558], [1.276, 5.146, 17.542], [0.528, 8.251, 17.575], [-3.338, 12.112, 17.569], [3.566, 7.468, 17.55], [-1.057, 2.849, 17.482], [-1.8, 5.917, 17.515], [-2.577, 9.013, 17.562], [-2.153, 10.808, 20.102], [-2.941, 13.872, 20.142], [0.163, 1.568, 20.082], [-0.622, 4.628, 20.062], [-1.387, 7.718, 20.06], [-5.222, 11.574, 20.12], [1.7, 6.936, 20.1], [0.953, 10.028, 20.098], [-3.697, 5.414, 20.114], [-4.465, 8.509, 20.119]]}, "structure_relaxed_in_r2scan": {"lattice_angstrom": [[3.846, 7.693, 0.0], [-7.693, 7.693, 0.0], [-1.552, 0.694, 37.871]], "species": ["In", "In", "In", "Mg", "Mg", "Mg", "Mg", "Mg", "In", "In", "In", "Mg", "Mg", "In", "In", "Mg", "Mg", "In", "In", "Mg", "Si", "Si", "Si", "Si", "Si", "Si", "Mg", "Mg", "Si", "Si", "Si", "Si", "Si", "Si", "Si", "Si", "Si", "Si", "Si", "Si", "Si", "Si", "Si", "Si", "Si", "Si", "Si", "Si", "Si", "Si", "Si", "Si", "Si", "Si", "Si", "Si", "Si", "Si", "Si", "Si", "Si", "Si", "Si", "Si", "Si", "Si", "Si", "Si", "Si", "Si", "Si", "Si", "Si", "Si", "Si", "Si", "Si", "Si", "Si", "Si", "Si", "Si", "Si", "Si", "Si", "Si", "Si", "Si", "Si", "Si", "Si", "Si", "Si", "Si", "Si", "Si", "Si", "Si", "Si", "Si", "Si", "Si", "Si", "Si", "Si", "Si", "Si", "Si", "Si", "Si", "Si", "Si", "Mg", "Si", "Si", "Si", "Si", "Si", "Si", "In", "Mg", "Mg", "Mg", "In", "Mg", "In", "In", "In", "Mg", "In", "In", "In", "Mg", "Mg", "Mg", "In", "Mg", "In", "Mg", "In", "In", "In", "In", "In", "Mg", "Mg", "Mg", "Mg", "Mg", "In", "In", "In", "In", "In", "Mg", "Mg", "Mg", "Mg", "Mg"], "cartesian_positions_angstrom": [[-0.901, 3.462, -15.272], [-1.784, 6.506, -15.311], [-0.188, 0.333, -15.262], [1.303, 5.785, -15.317], [0.536, 8.845, -15.328], [-5.588, 10.344, -15.248], [-4.838, 7.281, -15.226], [-4.106, 4.224, -15.187], [-3.357, 12.631, -15.169], [-2.566, 9.603, -15.229], [0.968, 10.556, -12.785], [-0.649, 5.304, -12.735], [0.205, 2.049, -12.728], [-5.367, 12.185, -12.76], [-3.666, 6.032, -12.63], [-1.413, 8.302, -12.858], [-2.831, 14.329, -12.692], [-4.457, 9.038, -12.585], [1.633, 7.561, -12.861], [-2.086, 11.361, -12.552], [-3.773, 12.724, -10.33], [0.007, 10.475, -10.21], [-3.823, 10.243, -10.199], [-0.05, 4.994, -10.156], [0.042, 2.617, -10.114], [-3.841, 5.198, -10.091], [3.28, 7.731, -10.433], [0.084, 7.68, -10.299], [1.934, 5.653, -8.958], [-1.942, 2.046, -8.872], [-1.901, 9.718, -8.924], [-1.945, 13.367, -8.874], [-5.736, 9.741, -8.849], [-1.911, 5.67, -8.818], [1.913, 7.683, -7.573], [-5.768, 7.7, -7.595], [-1.911, 7.711, -7.581], [-1.915, 11.534, -7.413], [-5.735, 11.566, -7.394], [-1.919, 3.847, -7.353], [3.858, 7.697, -6.179], [0.025, 3.85, -6.075], [-0.01, 7.692, -6.164], [-0.009, 11.534, -6.067], [-3.85, 7.696, -6.182], [-3.824, 11.543, -6.072], [0.0, 1.923, -4.76], [0.0, 5.77, -4.76], [0.0, 9.616, -4.76], [-3.846, 5.77, -4.76], [-3.846, 9.616, -4.76], [-3.846, 13.462, -4.76], [-1.923, 13.462, -3.4], [-5.77, 9.616, -3.4], [1.923, 5.77, -3.4], [1.923, 9.616, -3.4], [-1.923, 5.77, -3.4], [-1.923, 9.616, -3.4], [-5.77, 7.693, -2.04], [-5.77, 11.539, -2.04], [1.923, 7.693, -2.04], [-1.923, 3.846, -2.04], [-1.923, 7.693, -2.04], [-1.923, 11.539, -2.04], [0.0, 11.539, -0.68], [-3.846, 7.693, -0.68], [-3.846, 11.539, -0.68], [3.846, 7.693, -0.68], [0.0, 3.846, -0.68], [0.0, 7.693, -0.68], [-3.846, 5.77, 0.68], [-3.846, 9.616, 0.68], [-3.846, 13.462, 0.68], [0.0, 1.923, 0.68], [0.0, 5.77, 0.68], [0.0, 9.616, 0.68], [1.923, 9.616, 2.04], [-1.923, 5.77, 2.04], [-1.923, 9.616, 2.04], [-1.923, 13.462, 2.04], [-5.77, 9.616, 2.04], [1.923, 5.77, 2.04], [-1.923, 3.846, 3.4], [-1.923, 7.693, 3.4], [-1.923, 11.539, 3.4], [-5.77, 7.693, 3.4], [-5.77, 11.539, 3.4], [1.923, 7.693, 3.4], [3.846, 7.693, 4.76], [0.0, 3.846, 4.76], [0.0, 7.693, 4.76], [0.0, 11.539, 4.76], [-3.846, 7.693, 4.76], [-3.846, 11.539, 4.76], [0.029, 1.924, 6.117], [-0.043, 5.766, 6.104], [-0.008, 9.62, 6.143], [-3.803, 5.77, 6.119], [-3.878, 9.616, 6.119], [-3.876, 13.458, 6.134], [-1.9, 13.454, 7.415], [-1.884, 1.926, 7.448], [1.845, 5.794, 7.468], [-1.982, 9.635, 7.49], [-1.904, 5.774, 7.545], [-5.765, 9.608, 7.551], [-5.716, 7.594, 8.866], [1.898, 7.718, 8.841], [-1.917, 3.792, 8.867], [-1.923, 11.605, 8.885], [1.861, 3.92, 8.896], [-1.915, 7.728, 8.905], [-3.815, 9.831, 9.97], [-3.852, 14.84, 10.101], [-0.007, 10.92, 10.136], [0.031, 8.456, 10.144], [-3.886, 12.429, 10.169], [-0.039, 3.592, 10.274], [-3.822, 7.28, 10.28], [0.479, 1.605, 12.128], [-3.363, 5.37, 12.141], [2.031, 7.054, 12.284], [-4.989, 11.572, 12.521], [-1.889, 10.792, 12.562], [1.245, 10.076, 12.435], [-0.208, 4.932, 12.534], [-2.481, 13.893, 12.602], [-1.011, 7.782, 12.591], [-4.225, 8.509, 12.631], [-2.16, 4.181, 14.874], [2.51, 8.793, 14.867], [-4.414, 13.417, 14.931], [0.868, 3.394, 14.956], [-6.074, 8.014, 15.052], [-1.359, 12.581, 15.055], [-3.013, 7.201, 15.013], [-0.595, 9.546, 15.06], [-3.77, 10.311, 15.07], [0.255, 6.525, 15.042], [-0.249, 11.331, 17.574], [-4.889, 6.708, 17.57], [-5.673, 9.786, 17.538], [1.291, 5.165, 17.533], [0.524, 8.284, 17.571], [-3.334, 12.111, 17.54], [3.564, 7.477, 17.521], [-1.06, 2.864, 17.481], [-1.805, 5.926, 17.486], [-2.575, 9.008, 17.543], [-2.194, 10.806, 20.088], [-2.941, 13.876, 20.096], [0.137, 1.588, 20.063], [-0.63, 4.651, 20.051], [-1.407, 7.723, 20.041], [-5.247, 11.577, 20.097], [1.692, 6.957, 20.087], [0.933, 10.051, 20.081], [-3.705, 5.434, 20.083], [-4.479, 8.502, 20.078]]}}], "run_times": ["structure search with the learned potential PET-MAD, 8 runs (79 to 193 atoms): 312 to 878 s each on 16 vCPUs (AMD EPYC).", "r²SCAN relaxation in our DFT code, 4 runs (79 to 193 atoms): 51 to 211 s each on 16 vCPUs (AMD EPYC, Intel Xeon).", "r²SCAN single point in our DFT code (157 atoms): 741 s on 16 vCPUs (AMD EPYC).", "r²SCAN single point in our DFT code, 3 runs (79 to 193 atoms): 62 to 171 s each on 16 vCPUs (AMD EPYC, Intel Xeon)."]}